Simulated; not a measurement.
{"material": "amorphous SiO₂/largely crystalline HfO₂ with an oxide layer of Tb, at 10.9×10¹⁴ cations/cm²", "family": "thinner and thicker dipole layers between amorphous silica and largely crystalline hafnia", "design": {"dopant": "Tb", "codopant": null, "share": 50, "cations": 12}, "added_cations_1e14_per_cm2": {"Tb": 10.88}, "method": "Learned potentials made this structure. NEP89 quenched the two films, and PET-MAD relaxed them, and then, with every mass set to 25 u, melted the middle of the stack at 5000 K, held it at 3200 K for 4.5 ps, cooled it to 1400 K in 9 ps and then to 100 K, and relaxed it. r²SCAN in our DFT code at 500 eV (PAW, Γ point, dipole correction) then relaxed it for up to 12 steps, towards 0.12 eV/Å. Atoms tagged 0 stayed where the potentials put them, and those tagged 2 moved as one body. The undoped stacks' and crystalline oxides' values were calculated beforehand in our DFT code, with the same PAW files. A threshold shift is the vacuum step of a blank, which is the same stack with a layer of HfO₂, less this stack's. The learned potential is poor for open 4f shells, so it melted Y in place of Tb, and only the DFT relaxation tells the two apart. There Tb is trivalent, with its 4f electrons held in the core, so their levels are left out of the gap. The blank's layer has as many cations as this one. What HSE06 adds to the blank is taken from a blank with eight. No cell was tested for whether bonds still join the silica to the hafnia.", "check_against_measurements": "At this dose the method failed its check. With La, Al and Y, mean shifts from the blank were 0.37 V off, where predicting no shift gives 0.29, though the three came out in the measured order. From the stack with no layer, which wasn't the check's zero, they were 0.20 V off. The measured values were interpolated or scaled from other doses, and the other elements and quantities are unchecked at this one. No measured shift was compared for Tb.", "limits": "There is no silicon channel, gate metal or fixed charge, and the layer was put at the interface by hand. The potentials have no explicit long-range electrostatics. PET-MAD's energies favour large dipoles more than r²SCAN's do, so it probably exaggerates differences between layers. The slab's free faces can set its gap. The melt's height is fixed by an assumed volume for each oxide, which the added thickness mostly repeats.", "note": "This is one small glass. Its step scatters from glass to glass by 0.6 to 1.2 V, depending on the layer, so only the mean of many is a prediction. A state's shares are as our DFT code divides it among the atoms, and another division would give other shares.", "caution": "Some of these results are doubtful; see the notes after them.", "zero_of_the_shifts": "The blank only adds HfO₂ to HfO₂, which should shift nothing, yet its vacuum step lies 0.41 ± 0.05 V from that of the stack with no layer, for an unknown cause. So the zero of these shifts is unsure by about that much, and those from the blank were mostly more negative than the measured ones.", "threshold_shift_of_all_cells_V": {"mean": -0.633, "standard_error": 0.089, "cells": 128, "mean_from_the_stack_with_no_layer": -0.223}, "r2SCAN": {"vacuum_step_hafnia_less_silica_eV": -0.569, "slab_gap_eV": 3.671, "highest_filled_state_shares": {"O": 0.96, "Si": 0.01, "Hf": 0.01, "Tb": 0.02}, "lowest_empty_state_shares": {"O": 0.4, "Si": 0.0, "Hf": 0.6, "Tb": 0.0}, "threshold_shift_V": -1.209, "largest_force_left_eV_per_angstrom": 0.699, "dopants": {"Tb": {"effective_coordination_number": 5.04, "oxygen_bond_angstrom": 2.255, "share_of_its_oxygens_on_Si": 0.36, "share_of_its_oxygens_on_Hf": 0.54}}, "Si_O_Si_bridges": 41, "oxygens_on_one_Si": 14, "O_O_bonds": 0}, "structure_from_the_learned_potentials": {"cell_angstrom": [10.5, 10.5, 31.0], "elements": "O O O Si O O Si Si O O O O O O Si O O Si Si O O O Si O O Si Si Si Si O O O Si Si O O O O O O O O O Si O Si O O O O O O Si Si Si O Si O Si O Si O O Si O Si Si O O O O O O O Hf O O O Hf O O O Hf O O O O Hf Hf Hf O Hf Hf Hf O Hf Hf O Hf O Hf Hf O O O Hf Hf O O O O O Hf O O O Hf O O O Hf Hf O Hf O Hf Hf O O O O O O O O O Hf O O O O O O O O Tb Tb O Tb O O Tb O Tb Tb O O O O Tb O Tb Tb O O O O Tb O O O Tb Tb O", "tags": "001010111011001110000110000011110101011110001100110011000111111100001100212122211211121222112121112111212212211112122212222121111112221122221212111111111111111111111111111111", "positions_angstrom": [[1.993, 1.491, 9.043], [4.124, 2.274, 7.646], [2.22, 8.998, 12.414], [9.264, 4.665, 6.122], [8.487, 9.144, 10.359], [5.684, 2.677, 5.614], [5.124, 9.577, 9.602], [4.802, 0.251, 14.482], [8.268, 1.288, 10.266], [8.797, 4.752, 7.676], [7.173, 7.79, 12.216], [0.379, 5.78, 9.837], [2.145, 7.383, 8.106], [10.11, 0.345, 8.798], [5.358, 3.879, 10.37], [1.658, 3.343, 13.362], [3.8, 3.426, 9.84], [0.971, 0.713, 8.035], [4.201, 2.12, 6.04], [4.209, 0.537, 5.678], [8.827, 8.846, 6.131], [6.176, 9.965, 15.088], [8.645, 10.451, 9.399], [0.707, 1.694, 6.752], [6.186, 9.282, 6.111], [2.077, 8.446, 6.873], [9.853, 7.606, 6.441], [4.667, 9.713, 6.499], [6.86, 1.176, 11.172], [4.558, 10.036, 13.006], [3.671, 10.175, 15.506], [6.401, 4.334, 9.207], [0.854, 7.152, 9.07], [9.397, 5.46, 10.514], [7.365, 2.613, 7.745], [5.125, 4.864, 11.586], [4.688, 10.034, 8.087], [3.783, 9.558, 10.5], [10.39, 10.15, 12.053], [0.877, 8.283, 10.247], [7.207, 0.518, 12.553], [10.065, 7.369, 8.067], [2.804, 2.816, 5.467], [7.881, 3.848, 8.663], [5.99, 0.283, 10.162], [1.143, 4.118, 14.72], [1.689, 9.894, 7.478], [1.978, 3.761, 7.744], [9.57, 5.379, 12.129], [5.984, 2.566, 11.199], [3.549, 8.567, 6.198], [7.71, 10.076, 8.134], [3.319, 10.12, 11.975], [9.949, 6.345, 13.442], [2.926, 2.761, 8.613], [8.186, 3.61, 5.448], [1.425, 3.113, 6.359], [6.054, 8.219, 9.747], [8.861, 2.964, 14.772], [9.419, 1.928, 13.642], [7.417, 7.898, 10.63], [0.661, 5.628, 14.263], [8.231, 6.545, 10.146], [0.75, 8.791, 11.8], [9.304, 6.249, 5.705], [7.235, 2.443, 6.123], [7.643, 9.903, 6.524], [7.726, 0.898, 5.832], [8.864, 3.976, 9.998], [10.47, 7.724, 12.723], [0.268, 4.088, 5.788], [0.856, 7.983, 5.89], [8.25, 4.841, 25.499], [0.817, 5.09, 17.903], [1.705, 3.089, 25.123], [1.157, 8.279, 18.144], [8.247, 1.342, 25.495], [0.234, 10.09, 23.738], [9.62, 8.339, 24.024], [3.813, 2.708, 19.54], [6.835, 1.083, 21.23], [0.232, 3.091, 23.736], [7.628, 2.962, 17.925], [1.527, 0.906, 20.944], [9.294, 4.794, 21.728], [2.957, 10.096, 23.54], [4.195, 8.268, 21.866], [1.706, 10.09, 25.125], [1.706, 6.588, 25.119], [6.957, 6.589, 25.127], [6.004, 4.307, 17.733], [10.046, 4.828, 19.492], [4.372, 8.341, 24.022], [2.905, 10.096, 21.441], [3.0, 8.342, 25.491], [8.216, 10.117, 21.498], [5.3, 8.284, 19.839], [9.242, 8.25, 21.963], [6.953, 3.089, 25.124], [3.491, 4.864, 18.301], [7.821, 3.162, 21.494], [7.776, 6.534, 21.434], [0.557, 1.34, 25.551], [8.925, 6.563, 19.776], [3.0, 4.839, 25.49], [9.62, 1.34, 24.024], [10.341, 1.441, 19.667], [5.809, 8.343, 25.552], [5.482, 3.088, 23.734], [8.78, 8.608, 17.687], [6.361, 3.205, 19.984], [0.93, 3.292, 19.861], [5.296, 1.381, 19.906], [2.959, 6.591, 23.536], [4.26, 10.08, 19.865], [5.484, 6.591, 23.737], [4.367, 1.339, 24.024], [0.559, 4.842, 25.549], [6.244, 6.402, 19.66], [8.208, 10.09, 23.54], [6.955, 10.09, 25.124], [9.618, 4.84, 24.024], [8.25, 8.34, 25.497], [5.048, 4.701, 19.606], [0.559, 8.337, 25.55], [2.729, 6.772, 21.412], [2.181, 6.546, 18.117], [7.945, 2.368, 16.026], [5.946, 8.664, 17.985], [9.315, 1.448, 21.897], [6.888, 8.535, 21.059], [8.207, 6.59, 23.541], [0.234, 6.589, 23.73], [5.808, 4.84, 25.548], [4.091, 1.317, 21.892], [1.172, 6.158, 20.248], [4.371, 4.839, 24.02], [5.806, 1.339, 25.55], [2.953, 3.085, 23.536], [2.999, 1.341, 25.499], [3.768, 4.923, 21.454], [8.204, 3.093, 23.54], [1.639, 8.517, 21.406], [5.486, 10.091, 23.731], [9.034, 1.128, 18.039], [4.544, 5.04, 16.186], [7.627, 6.746, 17.613], [9.573, 10.098, 20.055], [0.482, 1.753, 12.259], [1.12, 1.163, 18.107], [4.872, 4.77, 14.16], [0.031, 9.923, 17.052], [3.618, 7.123, 19.595], [4.744, 8.431, 16.145], [7.506, 10.368, 16.879], [6.274, 1.278, 18.184], [3.284, 6.889, 16.522], [8.009, 4.177, 14.159], [6.721, 4.886, 21.792], [2.538, 2.906, 21.335], [9.191, 10.007, 15.392], [8.432, 9.497, 13.427], [4.0, 3.237, 12.98], [10.345, 3.433, 15.452], [8.703, 6.877, 14.293], [8.899, 3.022, 19.747], [2.647, 1.102, 12.016], [6.762, 5.8, 13.617], [6.149, 6.667, 15.832], [2.396, 4.02, 15.774], [8.663, 4.747, 17.939], [2.038, 3.165, 17.832], [10.446, 8.141, 20.017], [4.818, 1.838, 14.328]]}, "structure_after_r2SCAN": {"cell_angstrom": [10.5, 10.5, 31.0], "elements": "O O O Si O O Si Si O O O O O O Si O O Si Si O O O Si O O Si Si Si Si O O O Si Si O O O O O O O O O Si O Si O O O O O O Si Si Si O Si O Si O Si O O Si O Si Si O O O O O O O Hf O O O Hf O O O Hf O O O O Hf Hf Hf O Hf Hf Hf O Hf Hf O Hf O Hf Hf O O O Hf Hf O O O O O Hf O O O Hf O O O Hf Hf O Hf O Hf Hf O O O O O O O O O Hf O O O O O O O O Tb Tb O Tb O O Tb O Tb Tb O O O O Tb O Tb Tb O O O O Tb O O O Tb Tb O", "tags": "001010111011001110000110000011110101011110001100110011000111111100001100212122211211121222112121112111212212211112122212222121111112221122221212111111111111111111111111111111", "positions_angstrom": [[1.993, 1.491, 9.043], [4.124, 2.274, 7.646], [2.231, 8.764, 12.453], [9.264, 4.665, 6.122], [8.474, 9.184, 10.378], [5.684, 2.677, 5.614], [5.106, 9.538, 9.584], [4.771, -0.006, 14.436], [8.176, 1.297, 10.226], [8.797, 4.752, 7.676], [7.267, 7.767, 12.169], [0.388, 5.728, 9.758], [2.145, 7.383, 8.106], [10.11, 0.345, 8.798], [5.33, 4.099, 10.248], [1.598, 3.201, 12.781], [3.752, 3.549, 9.81], [0.971, 0.713, 8.035], [4.201, 2.12, 6.04], [4.209, 0.537, 5.678], [8.827, 8.846, 6.131], [6.191, 9.697, 14.836], [8.623, 10.463, 9.389], [0.707, 1.694, 6.752], [6.186, 9.282, 6.111], [2.077, 8.446, 6.873], [9.853, 7.606, 6.441], [4.667, 9.713, 6.499], [6.71, 1.315, 11.076], [4.548, 9.951, 12.879], [3.652, 9.765, 15.355], [6.391, 4.383, 9.043], [0.854, 7.152, 9.07], [9.412, 5.455, 10.443], [7.365, 2.613, 7.745], [5.386, 5.277, 11.27], [4.688, 10.034, 8.087], [3.756, 9.33, 10.432], [10.464, 10.041, 11.9], [0.86, 8.181, 10.303], [6.924, 0.78, 12.52], [10.065, 7.369, 8.067], [2.804, 2.816, 5.467], [7.881, 3.848, 8.663], [5.83, 0.336, 10.154], [1.167, 3.88, 14.218], [1.689, 9.894, 7.478], [1.978, 3.761, 7.744], [9.536, 5.422, 12.044], [5.838, 2.706, 11.051], [3.549, 8.567, 6.198], [7.71, 10.076, 8.134], [3.285, 9.876, 11.898], [9.996, 6.194, 13.443], [2.926, 2.761, 8.613], [8.186, 3.61, 5.448], [1.425, 3.113, 6.359], [6.11, 8.242, 9.701], [8.832, 2.685, 14.181], [9.407, 1.578, 13.109], [7.448, 7.87, 10.582], [0.885, 5.485, 13.96], [8.266, 6.55, 10.038], [0.737, 8.636, 11.866], [9.304, 6.249, 5.705], [7.235, 2.443, 6.123], [7.643, 9.903, 6.524], [7.726, 0.898, 5.832], [8.854, 3.953, 9.991], [10.37, 7.681, 12.845], [0.268, 4.088, 5.788], [0.856, 7.983, 5.89], [8.224, 4.34, 24.895], [0.92, 4.57, 17.281], [1.68, 2.587, 24.519], [1.333, 7.778, 17.532], [8.221, 0.84, 24.891], [0.208, 9.588, 23.134], [9.594, 7.837, 23.42], [3.807, 2.159, 18.92], [6.85, 0.519, 20.583], [0.206, 2.589, 23.132], [7.693, 2.49, 17.354], [1.534, 0.405, 20.337], [9.297, 4.306, 21.164], [2.931, 9.595, 22.936], [4.191, 7.779, 21.283], [1.68, 9.588, 24.521], [1.68, 6.086, 24.515], [6.931, 6.087, 24.523], [6.134, 3.89, 17.245], [10.118, 4.333, 18.861], [4.346, 7.84, 23.417], [2.91, 9.591, 20.82], [2.974, 7.84, 24.887], [8.236, 9.601, 20.908], [5.361, 7.761, 19.303], [9.277, 7.731, 21.336], [6.927, 2.587, 24.52], [3.592, 4.374, 17.784], [7.841, 2.661, 20.904], [7.811, 6.023, 20.813], [0.531, 0.838, 24.947], [8.932, 6.018, 19.117], [2.974, 4.337, 24.886], [9.594, 0.838, 23.42], [10.349, 0.963, 19.09], [5.783, 7.841, 24.948], [5.456, 2.586, 23.129], [9.119, 8.103, 17.197], [6.352, 2.66, 19.448], [0.972, 2.786, 19.231], [5.305, 0.857, 19.284], [2.933, 6.089, 22.931], [4.292, 9.553, 19.26], [5.459, 6.089, 23.133], [4.342, 0.837, 23.42], [0.533, 4.34, 24.945], [6.246, 5.913, 19.216], [8.182, 9.588, 22.936], [6.929, 9.588, 24.52], [9.592, 4.338, 23.42], [8.224, 7.838, 24.893], [5.149, 4.228, 19.131], [0.533, 7.835, 24.946], [2.717, 6.3, 20.804], [2.277, 6.013, 17.552], [7.983, 2.073, 15.436], [6.144, 8.166, 17.494], [9.324, 0.961, 21.3], [6.913, 8.04, 20.523], [8.181, 6.088, 22.937], [0.209, 6.087, 23.126], [5.782, 4.338, 24.944], [4.095, 0.81, 21.288], [1.187, 5.648, 19.632], [4.345, 4.338, 23.415], [5.78, 0.837, 24.946], [2.927, 2.583, 22.932], [2.973, 0.839, 24.895], [3.786, 4.432, 20.887], [8.178, 2.591, 22.936], [1.643, 8.03, 20.721], [5.46, 9.589, 23.127], [9.055, 0.764, 17.488], [4.674, 4.535, 15.7], [8.033, 6.204, 16.625], [9.554, 9.635, 19.438], [0.484, 1.647, 11.679], [1.15, 0.647, 17.53], [4.927, 4.334, 13.633], [0.349, 9.422, 16.381], [3.653, 6.645, 19.022], [4.828, 7.97, 15.747], [7.669, 9.801, 16.584], [6.306, 0.814, 17.587], [3.397, 6.374, 15.976], [7.924, 3.777, 13.455], [6.722, 4.364, 21.17], [2.562, 2.404, 20.735], [9.228, 9.724, 14.989], [8.377, 9.786, 13.101], [3.917, 2.7, 12.812], [10.29, 3.248, 14.79], [8.812, 6.294, 14.501], [8.927, 2.59, 19.178], [2.608, 0.85, 11.836], [6.723, 5.508, 13.106], [6.17, 6.226, 15.264], [2.453, 3.554, 15.169], [8.822, 4.21, 17.254], [2.185, 2.618, 17.28], [10.409, 7.662, 19.276], [4.652, 1.591, 14.493]]}, "notes_on_the_results": {"known_limit": "Where our DFT code holds a lanthanide's 4f shell in the core, it uses pslibrary's PAW files with an added f projector. That projector was set by agreement with VASP, so a repeat in VASP isn't wholly independent. "}, "run_times": ["melt and quench of 2 cells with the learned potential PET-MAD, 64 runs (174 atoms): 2,714 to 5,619 s each on 4 vCPUs (AMD EPYC, Intel Xeon).", "r²SCAN relaxation in our DFT code, 128 runs (174 atoms): 144 to 793 s each on 16 vCPUs (AMD EPYC, Intel Xeon).", "HSE06 single point in our DFT code, 4 runs (174 atoms): 538 to 1,112 s each on 16 vCPUs (AMD EPYC, Intel Xeon)."]}